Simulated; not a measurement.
{"material": "amorphous SiO₂/largely crystalline HfO₂ with an oxide layer of Al, at 10.9×10¹⁴ cations/cm²", "family": "thinner and thicker dipole layers between amorphous silica and largely crystalline hafnia", "design": {"dopant": "Al", "codopant": null, "share": 50, "cations": 12}, "added_cations_1e14_per_cm2": {"Al": 10.88}, "method": "Learned potentials made this structure. NEP89 quenched the two films, and PET-MAD relaxed them, and then, with every mass set to 25 u, melted the middle of the stack at 5000 K, held it at 3200 K for 4.5 ps, cooled it to 1400 K in 9 ps and then to 100 K, and relaxed it. r²SCAN at 500 eV (PAW, Γ point, dipole correction) then relaxed it for up to 12 steps, towards 0.12 eV/Å. Atoms tagged 0 stayed where the potentials put them, and those tagged 2 moved as one body. The undoped stacks' and crystalline oxides' values were calculated beforehand in the DFT code, with the same PAW files. A threshold shift is the vacuum step of a blank, which is the same stack with a layer of HfO₂, less this stack's. The blank's layer has as many cations as this one. What HSE06 adds to the blank is taken from a blank with eight. No cell was tested for whether bonds still join the silica to the hafnia.", "check_against_measurements": "At this dose the method failed its check. With La, Al and Y, mean shifts from the blank were 0.37 V off, where predicting no shift gives 0.29, though the three came out in the measured order. From the stack with no layer, which wasn't the check's zero, they were 0.20 V off. The measured values were interpolated or scaled from other doses, and the other elements and quantities are unchecked at this one. Measured with Al alone, in other stacks: +40 mV for each 10¹⁴/cm² (Suarez-Segovia et al., IEEE Electron Device Letters), and +0.12 V for 0.56 nm of its oxide (Zheng et al., IEEE Transactions on Electron Devices, 2022).", "limits": "There is no silicon channel, gate metal or fixed charge, and the layer was put at the interface by hand. The potentials have no explicit long-range electrostatics. PET-MAD's energies favour large dipoles more than r²SCAN's do, so it probably exaggerates differences between layers. The slab's free faces can set its gap. The melt's height is fixed by an assumed volume for each oxide, which the added thickness mostly repeats.", "note": "This is one small glass. Its step scatters from glass to glass by 0.6 to 1.2 V, depending on the layer, so only the mean of many is a prediction. A state's shares are as the DFT code divides it among the atoms, and another division would give other shares.", "zero_of_the_shifts": "The blank only adds HfO₂ to HfO₂, which should shift nothing, yet its vacuum step lies 0.41 ± 0.05 V from that of the stack with no layer, for an unknown cause. So the zero of these shifts is unsure by about that much, and those from the blank were mostly more negative than the measured ones.", "threshold_shift_of_all_cells_V": {"mean": 0.295, "standard_error": 0.088, "cells": 125, "mean_from_the_stack_with_no_layer": 0.718}, "r2SCAN": {"vacuum_step_hafnia_less_silica_eV": -1.146, "slab_gap_eV": 4.201, "highest_filled_state_shares": {"O": 0.95, "Si": 0.0, "Hf": 0.04, "Al": 0.01}, "lowest_empty_state_shares": {"O": 0.4, "Si": 0.0, "Hf": 0.6, "Al": 0.0}, "threshold_shift_V": -0.777, "largest_force_left_eV_per_angstrom": 0.063, "dopants": {"Al": {"effective_coordination_number": 4.44, "oxygen_bond_angstrom": 1.813, "share_of_its_oxygens_on_Si": 0.28, "share_of_its_oxygens_on_Hf": 0.61}}, "Si_O_Si_bridges": 41, "oxygens_on_one_Si": 14, "O_O_bonds": 0}, "structure_from_the_learned_potentials": {"cell_angstrom": [10.5, 10.5, 30.0], "elements": "O O O O O O Si O Si Si Si O O O O O Si Si Si O O O O O O Si Si Si O O O Si O O O O Si O O O O Si O O O O Si Si O O Si Si O O Si O O O O O Si Si Si Si O O O Si O O O Si O O Hf O O Hf Hf Hf O O O Hf O O O O Hf O O O Hf O O Hf O O O O Hf O Hf O O Hf O O O O O O Hf Hf Hf O Hf Hf O O O Hf Hf O Hf O O O Hf O Hf O O O O O O O O Hf Hf O O Hf Al Al O O O O Al Al O Al Al Al Al O Al O Al Al O O O O O O O O O O O Al", "tags": "010001100100101110101101100111011110100001101111011100001100000110101010222211121121122122122121222111221222211122111111122211121211212121222211111111111111111111111111111111", "positions_angstrom": [[2.609, 7.785, 8.525], [7.367, 4.966, 11.854], [5.663, 5.964, 8.742], [4.306, 8.141, 6.577], [8.296, 1.01, 6.414], [5.533, 8.105, 11.888], [9.298, 2.214, 11.488], [8.242, 5.737, 7.737], [5.286, 4.387, 8.676], [1.035, 5.684, 11.328], [10.488, 8.053, 6.691], [6.395, 3.799, 7.667], [2.917, 2.385, 12.051], [2.153, 3.563, 5.957], [5.69, 3.78, 10.098], [1.146, 9.65, 9.856], [1.632, 4.314, 15.965], [8.825, 5.439, 6.251], [1.28, 8.097, 9.394], [3.838, 4.085, 8.014], [4.924, 0.969, 10.703], [2.272, 3.378, 17.112], [0.274, 1.742, 6.247], [7.679, 2.374, 11.393], [5.152, 5.368, 16.153], [6.728, 1.001, 6.744], [0.624, 3.317, 6.491], [5.0, 7.77, 13.398], [7.539, 7.134, 10.042], [9.93, 2.585, 12.912], [6.477, 1.127, 8.372], [5.805, 0.165, 9.572], [1.806, 5.194, 12.648], [6.901, 9.694, 10.391], [5.436, 3.056, 12.407], [6.797, 8.0, 7.761], [0.728, 3.316, 9.58], [1.538, 8.068, 6.173], [9.853, 0.628, 8.441], [2.889, 5.972, 6.502], [6.051, 10.086, 6.32], [3.214, 8.977, 15.4], [9.79, 3.234, 10.315], [4.785, 4.361, 5.597], [1.339, 1.803, 9.681], [0.453, 5.114, 16.695], [4.422, 1.765, 12.071], [0.308, 0.53, 9.757], [9.567, 6.902, 5.953], [1.492, 4.571, 10.233], [6.959, 8.228, 11.117], [8.551, 5.973, 12.341], [9.976, 4.324, 5.921], [4.895, 9.647, 8.642], [7.15, 6.618, 8.554], [6.222, 2.207, 5.76], [4.497, 6.255, 13.436], [1.346, 7.163, 10.716], [7.487, 4.775, 5.488], [0.604, 3.731, 8.045], [3.409, 4.463, 6.48], [5.507, 8.925, 7.323], [6.265, 3.812, 6.046], [6.6, 3.587, 11.431], [3.799, 8.735, 13.91], [0.049, 7.833, 8.343], [9.149, 3.411, 15.795], [2.859, 7.511, 6.942], [9.91, 5.745, 11.546], [9.984, 9.557, 6.342], [9.813, 0.722, 11.036], [9.77, 0.587, 6.834], [8.821, 3.592, 22.498], [1.828, 8.843, 22.505], [7.071, 10.257, 22.983], [3.571, 1.197, 24.512], [5.312, 6.417, 18.698], [8.885, 6.716, 20.478], [1.862, 1.296, 20.308], [5.323, 2.344, 24.086], [8.978, 2.994, 19.682], [2.369, 3.122, 19.9], [3.577, 8.888, 24.463], [8.931, 5.241, 16.821], [3.849, 5.364, 20.822], [1.824, 6.121, 22.695], [7.074, 6.448, 24.508], [3.366, 0.768, 18.561], [7.073, 5.007, 22.982], [1.824, 3.593, 22.501], [10.238, 8.206, 19.894], [5.326, 3.59, 22.499], [3.572, 10.256, 22.987], [4.472, 2.182, 16.477], [8.823, 8.841, 22.502], [5.815, 7.222, 16.96], [0.074, 6.448, 24.51], [5.322, 0.87, 22.698], [7.073, 1.198, 24.508], [8.666, 5.599, 18.834], [7.306, 3.936, 19.396], [6.624, 2.063, 19.826], [8.822, 2.345, 24.083], [3.574, 3.639, 24.457], [9.941, 9.635, 17.166], [1.825, 7.592, 24.088], [1.824, 0.871, 22.697], [0.072, 1.199, 24.51], [3.575, 6.446, 24.508], [0.188, 5.911, 20.914], [3.66, 7.981, 20.33], [0.065, 0.395, 20.828], [0.073, 10.258, 22.986], [3.574, 5.007, 22.982], [2.225, 1.315, 16.93], [8.738, 1.108, 14.941], [5.431, 1.35, 18.342], [1.599, 7.361, 20.399], [5.066, 3.586, 18.477], [8.681, 10.339, 19.138], [6.962, 1.346, 17.167], [5.324, 7.593, 24.084], [1.823, 2.344, 24.086], [0.072, 8.889, 24.461], [3.362, 4.534, 19.117], [1.86, 8.792, 18.748], [7.12, 10.38, 20.978], [8.823, 0.868, 22.695], [1.413, 7.108, 17.062], [5.322, 8.842, 22.499], [5.336, 6.934, 20.654], [7.036, 5.34, 20.864], [5.324, 6.119, 22.693], [9.969, 7.14, 17.218], [7.071, 8.89, 24.458], [4.625, 1.004, 13.493], [7.073, 3.641, 24.46], [5.377, 9.855, 18.976], [0.07, 3.64, 24.457], [0.073, 5.008, 22.983], [8.824, 7.593, 24.086], [8.824, 6.12, 22.696], [3.253, 10.497, 20.871], [8.564, 1.238, 20.528], [10.436, 9.844, 18.891], [7.929, 7.538, 14.363], [8.008, 7.655, 12.341], [6.204, 7.912, 14.509], [7.24, 8.55, 17.755], [0.919, 0.881, 18.51], [4.836, 2.254, 14.682], [4.041, 5.349, 14.788], [2.531, 5.673, 15.708], [7.762, 2.236, 15.879], [3.605, 9.558, 19.384], [2.33, 3.607, 13.15], [5.624, 3.743, 16.697], [7.266, 4.114, 17.356], [8.739, 8.331, 16.831], [1.18, 3.476, 14.637], [9.796, 10.354, 15.574], [10.13, 2.384, 14.647], [4.097, 8.113, 16.516], [6.361, 3.036, 15.14], [8.906, 8.833, 15.077], [2.104, 6.138, 18.773], [3.705, 3.676, 14.348], [3.201, 0.008, 15.832], [0.641, 1.064, 15.537], [1.71, 8.382, 15.59], [7.137, 7.854, 20.318], [8.72, 5.993, 13.942], [7.736, 6.755, 16.136], [7.117, 9.412, 19.419]]}, "structure_after_r2SCAN": {"cell_angstrom": [10.5, 10.5, 30.0], "elements": "O O O O O O Si O Si Si Si O O O O O Si Si Si O O O O O O Si Si Si O O O Si O O O O Si O O O O Si O O O O Si Si O O Si Si O O Si O O O O O Si Si Si Si O O O Si O O O Si O O Hf O O Hf Hf Hf O O O Hf O O O O Hf O O O Hf O O Hf O O O O Hf O Hf O O Hf O O O O O O Hf Hf Hf O Hf Hf O O O Hf Hf O Hf O O O Hf O Hf O O O O O O O O Hf Hf O O Hf Al Al O O O O Al Al O Al Al Al Al O Al O Al Al O O O O O O O O O O O Al", "tags": "010001100100101110101101100111011110100001101111011100001100000110101010222211121121122122122121222111221222211122111111122211121211212121222211111111111111111111111111111111", "positions_angstrom": [[2.609, 7.785, 8.525], [7.346, 4.948, 11.838], [5.663, 5.964, 8.742], [4.306, 8.141, 6.577], [8.296, 1.01, 6.414], [5.505, 8.135, 11.798], [9.283, 2.205, 11.45], [8.242, 5.737, 7.737], [5.286, 4.387, 8.676], [1.007, 5.694, 11.313], [10.488, 8.053, 6.691], [6.395, 3.799, 7.667], [2.887, 2.415, 11.948], [2.153, 3.563, 5.957], [5.688, 3.763, 10.085], [1.15, 9.653, 9.848], [1.592, 4.353, 15.856], [8.825, 5.439, 6.251], [1.279, 8.1, 9.389], [3.838, 4.085, 8.014], [4.912, 0.973, 10.656], [2.203, 3.438, 17.04], [0.274, 1.742, 6.247], [7.665, 2.353, 11.372], [5.125, 5.38, 15.989], [6.728, 1.001, 6.744], [0.624, 3.317, 6.491], [4.933, 7.794, 13.292], [7.547, 7.136, 10.032], [9.936, 2.613, 12.851], [6.477, 1.127, 8.372], [5.81, 0.164, 9.556], [1.767, 5.208, 12.637], [6.925, 9.712, 10.369], [5.415, 3.03, 12.375], [6.797, 8.0, 7.761], [0.721, 3.308, 9.572], [1.538, 8.068, 6.173], [9.853, 0.628, 8.441], [2.889, 5.972, 6.502], [6.051, 10.086, 6.32], [3.107, 8.984, 15.254], [9.764, 3.214, 10.266], [4.785, 4.361, 5.597], [1.34, 1.801, 9.672], [0.381, 5.173, 16.488], [4.378, 1.768, 12.0], [0.311, 0.528, 9.749], [9.567, 6.902, 5.953], [1.468, 4.565, 10.235], [6.955, 8.24, 11.084], [8.528, 5.964, 12.313], [9.976, 4.324, 5.921], [4.895, 9.647, 8.642], [7.15, 6.618, 8.554], [6.222, 2.207, 5.76], [4.429, 6.281, 13.295], [1.33, 7.168, 10.707], [7.487, 4.775, 5.488], [0.604, 3.731, 8.045], [3.409, 4.463, 6.48], [5.507, 8.925, 7.323], [6.265, 3.812, 6.046], [6.589, 3.566, 11.417], [3.723, 8.762, 13.77], [0.049, 7.833, 8.343], [9.117, 3.396, 15.717], [2.859, 7.511, 6.942], [9.881, 5.75, 11.506], [9.984, 9.557, 6.342], [9.816, 0.714, 11.028], [9.77, 0.587, 6.834], [8.671, 3.497, 22.32], [1.678, 8.748, 22.327], [6.921, 10.162, 22.806], [3.421, 1.102, 24.334], [5.189, 6.4, 18.535], [8.763, 6.717, 20.347], [1.759, 1.274, 20.163], [5.173, 2.249, 23.908], [8.868, 2.956, 19.52], [2.359, 3.069, 19.75], [3.426, 8.793, 24.286], [8.865, 5.26, 16.694], [3.697, 5.334, 20.654], [1.674, 6.026, 22.518], [6.924, 6.353, 24.33], [3.261, 0.752, 18.416], [6.923, 4.912, 22.804], [1.674, 3.498, 22.323], [10.13, 8.194, 19.756], [5.176, 3.495, 22.321], [3.422, 10.161, 22.809], [4.38, 2.191, 16.346], [8.673, 8.746, 22.324], [5.714, 7.233, 16.816], [-0.076, 6.352, 24.332], [5.172, 0.775, 22.52], [6.923, 1.103, 24.33], [8.562, 5.591, 18.707], [7.209, 3.922, 19.229], [6.501, 2.056, 19.691], [8.672, 2.25, 23.905], [3.424, 3.544, 24.28], [9.859, 9.638, 17.047], [1.675, 7.497, 23.91], [1.673, 0.776, 22.519], [-0.078, 1.104, 24.332], [3.425, 6.351, 24.33], [0.053, 5.888, 20.76], [3.532, 7.947, 20.161], [-0.062, 0.337, 20.639], [-0.077, 10.163, 22.808], [3.423, 4.912, 22.804], [2.152, 1.348, 16.798], [8.683, 1.114, 14.834], [5.322, 1.344, 18.194], [1.477, 7.324, 20.236], [5.0, 3.599, 18.322], [8.543, 10.329, 18.983], [6.865, 1.34, 17.041], [5.174, 7.498, 23.906], [1.673, 2.249, 23.908], [-0.078, 8.794, 24.283], [3.258, 4.519, 18.923], [1.754, 8.764, 18.572], [6.969, 10.341, 20.808], [8.673, 0.773, 22.518], [1.324, 7.158, 16.925], [5.171, 8.746, 22.321], [5.199, 6.893, 20.504], [6.893, 5.297, 20.704], [5.174, 6.024, 22.515], [9.876, 7.147, 17.122], [6.921, 8.795, 24.28], [4.541, 0.993, 13.411], [6.923, 3.546, 24.282], [5.254, 9.83, 18.802], [-0.08, 3.545, 24.279], [-0.077, 4.913, 22.805], [8.674, 7.498, 23.909], [8.674, 6.025, 22.518], [3.114, 10.431, 20.704], [8.413, 1.213, 20.375], [10.313, 9.871, 18.78], [7.853, 7.527, 14.291], [7.972, 7.645, 12.315], [6.122, 7.92, 14.417], [7.137, 8.553, 17.608], [0.826, 0.89, 18.361], [4.793, 2.261, 14.569], [3.995, 5.368, 14.649], [2.51, 5.688, 15.594], [7.71, 2.238, 15.789], [3.487, 9.521, 19.207], [2.288, 3.6, 13.077], [5.57, 3.757, 16.559], [7.211, 4.1, 17.2], [8.656, 8.338, 16.724], [1.175, 3.435, 14.571], [9.728, 10.339, 15.451], [10.094, 2.375, 14.582], [3.97, 8.09, 16.359], [6.316, 3.025, 15.025], [8.819, 8.839, 14.968], [1.979, 6.116, 18.611], [3.679, 3.691, 14.231], [3.11, 0.002, 15.729], [0.58, 1.039, 15.424], [1.599, 8.389, 15.404], [6.997, 7.82, 20.151], [8.692, 5.986, 13.909], [7.645, 6.758, 16.033], [6.982, 9.384, 19.26]]}, "run_times": ["melt and quench of 2 cells with the learned potential PET-MAD, 64 runs (174 atoms): 3,056 to 6,190 s each on 4 vCPUs (AMD EPYC).", "r²SCAN relaxation, 128 runs (174 atoms): 103 to 1,002 s each on 16 vCPUs (AMD EPYC, Intel Xeon).", "HSE06 single point, 4 runs (174 atoms): 357 to 930 s each on 16 vCPUs (AMD EPYC, Intel Xeon)."]}